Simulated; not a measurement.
{"formula": "Zr5Te4", "space_group": "I4/m", "property": "band gap", "method": {"name": "HSE06, without phonons or spin–orbit coupling", "program": "dft", "known_error": "In our tests HSE06 closed several narrow gaps, of up to 0.3 eV, and an optical one of 0.75 eV. A zero can also be false where the real crystal has a lower symmetry."}, "notes": ["The calculation keeps the crystal's symmetry, so it could miss a gap that needs orbitals or charges to order, or atoms to pair."], "structure": {"cell": {"a": 10.86, "c": 3.882}, "sites": [["Zr", "2a", 0, 0, 0], ["Zr", "8h", 0.3092, 0.3691, 0], ["Te", "8h", 0.0529, 0.2795, 0]], "relaxed_in": "r²SCAN", "starting_structure": "a measured one from the Crystallography Open Database"}, "values": {"band_gap_eV": 0.0, "band_gap_with_spin_orbit_eV": null}, "ground_state": {"method": "r²SCAN", "program": "dft", "energy_above_hull_meV_per_atom": 0, "band_gap_eV": 0.0, "band_gap_with_spin_orbit_eV": 0.0, "magnetic_order": "none"}, "notes_on_the_results": {"notes": ["HSE06 with spin–orbit coupling wasn't run, since so plain a metal would have no gap with it either."]}, "run_times": {"this_property": ["HSE06 single point with band energies (9 atoms, 81 k-points, bands at 6 k-points): 3.7 min on 16 vCPUs (Intel Xeon)."]}}